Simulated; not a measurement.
{"layers_of": "CN", "formula": "CN", "series": "Only the coverage changes.", "face": "HfSi(210)", "about": "Part of a network of reactions for the thermal atomic layer deposition of HfSi on itself. The slab was cut from the crystal at rev-vdW-DF2's lattice (a = 6.878, b = 3.778, c = 5.234 Å), and is 6.0 Å thick, with its lowest 42% of atoms held and Si outermost. In rev-vdW-DF2 it had the lowest surface energy of 39 endings of 9 low-index faces that aren't polar, each in its smallest cell, at chemical potentials midway between those of the film's equilibria with its two neighbouring solids. In rev-vdW-DF2's tests of this slab with Cl, CO and an adatom, a finer k-mesh than the energies' moved an energy of adsorption by up to 0.004 eV (0.2%), a wider cell (where the site was the same) by 0.009 eV (0.5%), and more held layers by 0.07 eV (4.1%), where the percentages are of those energies' mean size.", "method": "Plane-wave PAW DFT in our DFT code. rev-vdW-DF2 made the structures and vibrations, from starts that learned potentials proposed, and r²SCAN+rVV10, optB88-vdW and RPBE are single points on those structures. optB88-vdW is close kin to rev-vdW-DF2, so their agreement shows little. RPBE has no dispersion, so it binds large fragments too weakly, to the slab and to each other. A star marks what is adsorbed. Energies are electronic, with no zero-point energy unless they say so. PET-MAD ran with D3 dispersion. The slab is Hf24Si24, with its lowest 20 atoms held, in a cell of 1.07 nm² by 22.5 Å, with a dipole correction. Its k-mesh is 2×2 shifted for structures and 3×3 for energies, which are extrapolated from a Gaussian smearing of 0.2 eV. Each energy had a search for lower electronic states. rev-vdW-DF2's also tested for a magnet, and the other methods have spin only where it found one. Each layer is the lowest that was found with every copy whole and touching the slab, and with no atom of the slab over about 1.8 Å from its site. It has to repeat with the cell, so an order that doesn't fit is missed. Copies may not come within bonding distance, of about 1.25 single bonds, except by metal, Si or B atoms, or as bare P. Nothing here tests a layer against breaking up, or against a compound of the film.", "known_errors": ["Against 9 binding energies of H, O and small molecules on Ru, Rh and Ir, derived from measurements, the mean absolute error was 0.33 eV (29% of the mean size) in rev-vdW-DF2, 0.49 (43%) in r²SCAN+rVV10, 0.33 (29%) in optB88-vdW and 0.29 (25%) in RPBE. In rev-vdW-DF2, all of them were too strong. RPBE's error is mostly that of NH₃ and two alkanes, which it binds too weakly or not at all. In rev-vdW-DF2, 7 differences between them of over 0.2 eV (0.61 on average) were 25% off, and 100% had the right sign. So rev-vdW-DF2 missed our pass mark (0.2 eV and 25%, with differences under 50% off and 85% right in sign). Trends between faces are barely tested. No measured case had a halogen, a precursor or a large ligand, or was on Mo or a compound.", "Against the 7 densest layers seen in vacuum on Ru and Rh, the mean absolute error was 0.10 of a layer (17% of the mean size) in rev-vdW-DF2, 0.14 (23%) in r²SCAN+rVV10, 0.10 (17%) in optB88-vdW and 0.08 (14%) in RPBE. Ours end where one more molecule binds by under 30 kT, partly at assumed temperatures, and Cl's and Br's were 56% and 31% too dense in rev-vdW-DF2, though slow sticking may limit the measured ones. Against 2 measured falls of binding with coverage on Ru, the mean absolute error was 0.18 eV (41% of the mean size) in rev-vdW-DF2, 0.15 (34%) in r²SCAN+rVV10, 0.18 (40%) in optB88-vdW and 0.07 (16%) in RPBE. So rev-vdW-DF2 met our pass mark (20% in the layers, and 0.2 eV and 50% in the falls). No measured case was of a large ligand, or on Mo or a compound.", "For 42 random fragments and faces, a search twice as long from another seed differed by 0.010 eV a copy on average over 216 counts (4% of their mean change with coverage), and 0.24 at worst, where no atom of the slab had moved by over 0.8 Å. Where one had, it was 0.037 eV a copy on average over 69 counts (11% of their mean change with coverage), and 0.23 at worst.", "In 54 random cases with no spin in the narrower cells, VASP's r²SCAN+rVV10 gave the changes in a copy's mean energy with coverage within 0.011 eV of this program's on average (2.4% of their mean size), and 0.05 eV at worst."], "search": "At each count the learned potential PET-MAD began 48 to 96 relaxations, of ordered and random arrangements and of changes to the lowest. Another learned potential also ranked the lowest, with short anneals. DFT relaxed up to 5 of each count, and a lower one may exist.", "reaction": "CH4(g) + NH3(g) → CN* + 3.5 H2(g)", "how_to_read": "A further copy's energy is the mean for those added since the row before. Structures have z from the clean slab's highest atom. Only the last listed copy vibrates, with everything else still, and it needn't be a typical one.", "clean_face_in_rev-vdW-DF2": {"sides_Å": [[11.48, 0.0], [-4.77, 9.32]], "repeats_of_its_smallest_cell": 2, "work_function_eV": 4.4, "highest_atoms_Å": "Si 4.94 3.32 -0.71; Si 2.56 7.98 -0.71; Si -0.15 2.08 -0.71; Si -2.54 6.73 -0.71; Hf 2.24 3.33 -0.88; Hf -0.15 7.99 -0.88; Hf 7.37 4.53 -0.87; Hf 4.98 9.19 -0.87; Hf 4.35 5.90 -0.44; Hf 6.74 1.24 -0.44; Hf -0.80 4.75 -0.43; Hf 1.59 0.09 -0.43; Si 1.60 5.85 -0.01; Si 3.99 1.19 -0.01; Si 6.65 7.20 0.00; Si 9.04 2.55 0.00"}, "layers": [{"copies": 1, "per_nm²": 0.9, "each_further_copy_eV": {"rev-vdW-DF2": 1.8, "r²SCAN+rVV10": 2.16, "optB88-vdW": 1.75, "RPBE": 2.55, "range": "0.80 eV, 39% of their mean size (0.41 eV without RPBE)", "signs": "agree"}, "in_rev-vdW-DF2": {"copies_by_their_bonds": {"C to 2 Hf and 1 Si; N to 2 Hf and 1 Si": 1}, "bonds_to_the_slab_Å": {"C–Hf": "2.17 to 2.36", "C–Si": "2.20", "N–Hf": "2.18 to 2.35", "N–Si": "2.38"}, "mean_bader_charge_e": -1.53, "work_function_eV": 4.57, "largest_move_of_a_slab_atom_Å": 0.37, "the_last_copy's_wavenumbers_cm-1": "216 307 385 441 493 1405", "structure_Å": "C 3.77 7.87 0.70; N 3.31 9.05 0.83"}}, {"copies": 2, "per_nm²": 1.9, "each_further_copy_eV": {"rev-vdW-DF2": 2.13, "r²SCAN+rVV10": 2.4, "optB88-vdW": 1.92, "RPBE": 2.5, "range": "0.58 eV, 26% of their mean size (0.48 eV without RPBE)", "signs": "agree"}, "mean_of_all_copies_eV": {"rev-vdW-DF2": 1.97, "r²SCAN+rVV10": 2.28, "optB88-vdW": 1.83, "RPBE": 2.52}, "in_rev-vdW-DF2": {"copies_by_their_bonds": {"C to 2 Hf; N to 1 Hf": 2}, "bonds_to_the_slab_Å": {"C–Hf": "2.27 to 2.41", "N–Hf": "2.21 to 2.22"}, "to_the_nearest_other_copy_Å": "4.74", "mean_bader_charge_e": -0.96, "work_function_eV": 5.29, "largest_move_of_a_slab_atom_Å": 0.22, "the_last_copy's_wavenumbers_cm-1": "133 280 324 340 454 1790", "structure_Å": "C 0.80 8.92 1.13; N 1.55 9.64 1.74; C -0.46 0.15 1.14; N 0.56 0.35 1.76"}}, {"copies": 4, "per_nm²": 3.7, "each_further_copy_eV": {"rev-vdW-DF2": 2.05, "r²SCAN+rVV10": 2.4, "optB88-vdW": 1.91, "RPBE": 2.62, "range": "0.71 eV, 32% of their mean size (0.49 eV without RPBE)", "signs": "agree"}, "mean_of_all_copies_eV": {"rev-vdW-DF2": 2.01, "r²SCAN+rVV10": 2.34, "optB88-vdW": 1.87, "RPBE": 2.57}, "in_rev-vdW-DF2": {"copies_by_their_bonds": {"C to 2 Hf; N to 1 Hf": 4}, "bonds_to_the_slab_Å": {"C–Hf": "2.26 to 2.46", "N–Hf": "2.22 to 2.23"}, "to_the_nearest_other_copy_Å": "4.55", "mean_bader_charge_e": -0.92, "work_function_eV": 5.88, "largest_move_of_a_slab_atom_Å": 0.23, "the_last_copy's_wavenumbers_cm-1": "148 276 329 335 434 1822", "structure_Å": "C -1.38 8.35 1.13; N -2.36 8.71 1.72; C 4.56 7.98 1.13; N 4.28 6.97 1.72; C 6.94 3.33 1.13; N 6.66 2.31 1.72; C 1.01 3.69 1.13; N 0.03 4.06 1.72"}}, {"copies": 6, "per_nm²": 5.6, "each_further_copy_eV": {"rev-vdW-DF2": 2.38, "r²SCAN+rVV10": 2.74, "optB88-vdW": 2.25, "RPBE": 3.14, "range": "0.89 eV, 34% of their mean size (0.49 eV without RPBE)", "signs": "agree"}, "mean_of_all_copies_eV": {"rev-vdW-DF2": 2.13, "r²SCAN+rVV10": 2.47, "optB88-vdW": 2.0, "RPBE": 2.76}, "in_rev-vdW-DF2": {"copies_by_their_bonds": {"C to 2 Hf; N to 1 Hf": 4, "C to 2 Hf and 1 Si; N to 2 Hf": 1, "C to 2 Hf; N to 2 Hf": 1}, "bonds_to_the_slab_Å": {"C–Hf": "2.22 to 2.52", "C–Si": "2.43", "N–Hf": "2.23 to 2.45"}, "to_the_nearest_other_copy_Å": "2.69 to 3.15", "mean_bader_charge_e": -0.93, "work_function_eV": 6.12, "largest_move_of_a_slab_atom_Å": 0.41, "the_last_copy_is_bonded": "C to 2 Hf; N to 2 Hf", "the_last_copy's_wavenumbers_cm-1": "191 273 336 377 455 1670", "structure_Å": "C -1.87 7.82 0.89; N -1.20 6.79 1.02; C 0.87 3.58 1.23; N -0.06 3.97 1.86; C -0.38 0.27 1.18; N 0.59 0.46 1.84; C 6.93 3.37 1.18; N 6.70 2.39 1.83; C 3.50 4.16 1.18; N 4.20 4.83 1.86; C 3.74 7.89 0.98; N 3.27 9.02 1.08"}}, {"copies": 7, "per_nm²": 6.5, "mean_of_all_copies_eV": {"rev-vdW-DF2": 2.28, "r²SCAN+rVV10": 2.61, "optB88-vdW": 2.15, "RPBE": 2.9}, "in_rev-vdW-DF2": {"copies_by_their_bonds": {"C to 2 Hf; N to 1 Hf": 3, "C to 2 Hf; N to 2 Hf": 2, "C to 1 Hf and 1 Si; N to 1 Hf": 1, "C to 2 Hf and 1 Si; N to 2 Hf and 1 Si": 1}, "bonds_to_the_slab_Å": {"C–Hf": "2.11 to 2.55", "C–Si": "1.84 to 1.96", "N–Hf": "2.12 to 2.53", "N–Si": "2.02"}, "to_the_nearest_other_copy_Å": "2.61 to 3.12", "mean_bader_charge_e": -1.09, "work_function_eV": 6.02, "largest_move_of_a_slab_atom_Å": 1.0, "the_last_copy_is_bonded": "C to 2 Hf and 1 Si; N to 2 Hf and 1 Si", "the_last_copy's_wavenumbers_cm-1": "297 350 442 494 534 1263", "structure_Å": "C 3.47 4.23 1.19; N 4.18 4.89 1.87; C -1.92 7.90 1.05; N -1.20 6.95 1.36; C 4.95 1.18 1.49; N 5.85 1.08 2.25; C -0.41 0.31 1.17; N 0.54 0.50 1.87; C 3.77 7.92 0.95; N 3.35 9.06 1.07; C 0.96 3.54 1.30; N 0.13 3.89 2.08; C 8.72 3.86 1.04; N 7.73 2.98 0.93"}}, {"copies": 8, "per_nm²": 7.5, "mean_of_all_copies_eV": {"rev-vdW-DF2": 2.4, "r²SCAN+rVV10": 2.74, "optB88-vdW": 2.27, "RPBE": 3.03}, "in_rev-vdW-DF2": {"copies_by_their_bonds": {"C to 2 Hf; N to 1 Hf": 4, "C to 2 Hf and 1 Si; N to 2 Hf": 2, "C to 2 Hf; N to 2 Hf": 1, "C to 1 Si": 1}, "bonds_to_the_slab_Å": {"C–Hf": "2.18 to 2.59", "C–Si": "1.82 to 2.26", "N–Hf": "2.19 to 2.60"}, "to_the_nearest_other_copy_Å": "2.65 to 2.96", "mean_bader_charge_e": -0.94, "work_function_eV": 6.68, "largest_move_of_a_slab_atom_Å": 0.45, "the_last_copy_is_bonded": "C to 1 Si", "the_last_copy's_wavenumbers_cm-1": "70 92 294 304 413 2152", "structure_Å": "C 1.06 8.83 1.18; N 1.78 9.48 1.86; C 4.55 8.05 1.16; N 4.34 7.09 1.84; C 0.38 3.15 0.74; N 1.07 2.12 0.93; C -2.77 5.00 1.12; N -1.80 5.21 1.78; C -1.54 8.27 1.22; N -2.46 8.66 1.86; C 2.48 5.12 1.10; N 3.16 4.17 1.39; C 6.19 3.23 1.00; N 5.82 4.38 1.10; C 9.40 2.07 1.84; N 9.56 1.81 2.97"}}, {"copies": 9, "per_nm²": 8.4, "each_further_copy_eV": {"rev-vdW-DF2": 3.5, "r²SCAN+rVV10": 3.82, "optB88-vdW": 3.37, "RPBE": 4.02, "range": "0.65 eV, 18% of their mean size (0.45 eV without RPBE)", "signs": "agree"}, "mean_of_all_copies_eV": {"rev-vdW-DF2": 2.52, "r²SCAN+rVV10": 2.86, "optB88-vdW": 2.39, "RPBE": 3.14}, "in_rev-vdW-DF2": {"copies_by_their_bonds": {"C to 2 Hf; N to 1 Hf": 3, "C to 2 Hf and 1 Si; N to 2 Hf and 1 Si": 1, "C to 2 Hf; N to 2 Hf": 1, "C to 2 Hf and 1 Si; N to 2 Hf": 1, "C to 2 Hf and 1 Si": 1, "C to 1 Hf and 1 Si; N to 1 Hf": 1, "C to 1 Si": 1}, "bonds_to_the_slab_Å": {"C–Hf": "2.14 to 2.82", "C–Si": "1.85 to 2.41", "N–Hf": "2.18 to 2.45", "N–Si": "1.98"}, "to_the_nearest_other_copy_Å": "2.57 to 2.95", "mean_bader_charge_e": -1.0, "work_function_eV": 6.76, "largest_move_of_a_slab_atom_Å": 0.53, "the_last_copy_is_bonded": "C to 2 Hf; N to 1 Hf", "the_last_copy's_wavenumbers_cm-1": "167 289 299 344 406 1929", "structure_Å": "C -0.35 0.35 1.12; N 0.57 0.46 1.87; C 1.03 8.87 1.15; N 1.76 9.53 1.82; C 2.52 4.96 0.95; N 1.25 4.64 0.92; C 6.22 3.22 0.93; N 5.78 4.36 1.06; C -1.32 6.85 0.98; N -1.72 8.00 1.10; C 3.21 1.95 1.34; N 2.78 2.35 2.36; C -1.80 3.32 1.58; N -1.29 4.15 2.25; C 7.21 6.72 1.73; N 7.47 6.39 2.82; C 4.39 8.01 1.13; N 4.16 7.14 1.91"}}, {"copies": 10, "per_nm²": 9.4, "mean_of_all_copies_eV": {"rev-vdW-DF2": 2.58, "r²SCAN+rVV10": 2.93, "optB88-vdW": 2.45, "RPBE": 3.19}, "in_rev-vdW-DF2": {"copies_by_their_bonds": {"C to 2 Hf; N to 1 Hf": 4, "C to 1 Si": 2, "C to 2 Hf and 1 Si; N to 2 Hf": 2, "C to 1 Hf and 1 Si; N to 1 Hf": 1, "C to 4 Hf and 1 Si; N to 2 Hf and 1 Si": 1}, "bonds_to_the_slab_Å": {"C–Hf": "2.12 to 2.56", "C–Si": "1.82 to 2.40", "N–Hf": "2.18 to 2.58", "N–Si": "1.78"}, "to_the_nearest_other_copy_Å": "2.66 to 2.95", "copies_under_a_slab_atom": 1, "mean_bader_charge_e": -1.06, "work_function_eV": 7.16, "largest_move_of_a_slab_atom_Å": 1.66, "the_last_copy_is_bonded": "C to 2 Hf; N to 1 Hf", "the_last_copy's_wavenumbers_cm-1": "181 236 309 326 404 1941", "structure_Å": "C -0.74 6.76 1.09; N -1.05 5.80 1.75; C 6.95 2.94 1.13; N 7.19 4.00 1.62; C 7.53 6.92 3.19; N 7.64 6.61 4.30; C 9.64 2.25 1.88; N 9.91 2.04 2.99; C 0.47 3.15 0.72; N 1.14 2.12 0.86; C -1.40 10.03 1.54; N -2.19 9.44 2.21; C 6.46 7.04 -0.70; N 6.53 6.31 0.49; C 1.09 8.81 1.08; N 1.80 9.43 1.80; C 2.57 5.07 1.03; N 3.42 4.23 1.28; C 4.52 8.14 1.10; N 4.26 7.21 1.80"}}, {"copies": 12, "per_nm²": 11.2, "mean_of_all_copies_eV": {"rev-vdW-DF2": 2.74, "r²SCAN+rVV10": 3.08, "optB88-vdW": 2.61, "RPBE": 3.4}, "in_rev-vdW-DF2": {"copies_by_their_bonds": {"C to 2 Hf; N to 1 Hf": 3, "C to 2 Hf and 1 Si; N to 2 Hf": 2, "C to 1 Hf and 1 Si": 2, "C to 1 Si": 2, "C to 2 Hf; N to 2 Hf": 1, "C to 3 Hf and 1 Si; N to 3 Hf and 1 Si": 1, "C to 2 Hf; N to 1 Hf and 1 Si": 1}, "bonds_to_the_slab_Å": {"C–Hf": "2.15 to 2.57", "C–Si": "1.81 to 2.39", "N–Hf": "2.11 to 2.63", "N–Si": "1.84 to 2.04"}, "to_the_nearest_other_copy_Å": "2.54 to 2.88", "copies_under_a_slab_atom": 1, "mean_bader_charge_e": -1.02, "work_function_eV": 7.58, "largest_move_of_a_slab_atom_Å": 1.5, "the_last_copy_is_bonded": "C to 2 Hf; N to 1 Hf and 1 Si", "the_last_copy's_wavenumbers_cm-1": "227 331 404 455 510 1638", "structure_Å": "C 1.13 8.80 1.07; N 1.86 9.44 1.76; C 6.17 3.18 0.93; N 5.80 4.33 1.05; C 2.45 5.11 1.06; N 3.15 4.15 1.23; C 0.46 2.96 0.89; N 1.15 1.96 0.98; C 9.48 1.50 1.25; N 9.95 0.75 2.03; C 0.03 5.68 1.83; N 0.34 6.25 2.82; C 4.33 7.90 1.01; N 4.25 6.94 1.69; C 8.62 4.56 1.20; N 9.31 4.44 2.16; C 6.65 7.92 -0.32; N 6.36 6.53 -0.40; C 6.93 6.64 2.59; N 6.59 6.36 3.67; C 3.96 1.61 1.92; N 3.94 1.68 3.08; C -1.49 8.30 0.96; N -2.52 8.27 1.64"}}, {"copies": 14, "per_nm²": 13.1, "mean_of_all_copies_eV": {"rev-vdW-DF2": 3.25, "r²SCAN+rVV10": 3.59, "optB88-vdW": 3.12, "RPBE": 3.94}, "in_rev-vdW-DF2": {"copies_by_their_bonds": {"N to 1 Hf and 1 Si": 2, "C to 1 Si": 2, "N to 2 Hf": 2, "C to 2 Hf and 1 Si; N to 2 Hf and 1 Si": 2, "C to 2 Hf; N to 1 Hf": 2, "C to 2 Hf and 1 Si; N to 1 Hf": 2, "C to 1 Hf and 1 Si; N to 1 Hf": 2}, "bonds_to_the_slab_Å": {"C–Hf": "2.10 to 2.44", "C–Si": "1.83 to 2.31", "N–Hf": "2.10 to 2.68", "N–Si": "1.89 to 2.00"}, "to_the_nearest_other_copy_Å": "2.25 to 2.71", "mean_bader_charge_e": -0.87, "work_function_eV": 8.05, "largest_move_of_a_slab_atom_Å": 0.42, "the_last_copy_is_bonded": "C to 1 Hf and 1 Si; N to 1 Hf", "the_last_copy's_wavenumbers_cm-1": "190 294 347 415 481 2014", "structure_Å": "C 5.67 6.46 2.91; N 5.62 6.42 1.71; C 8.12 1.90 2.90; N 8.19 1.86 1.70; C 4.05 1.76 1.96; N 4.14 2.07 3.08; C 1.83 6.51 1.92; N 2.05 6.94 2.98; C 10.56 0.15 2.35; N 10.67 0.11 1.16; C 8.38 5.00 2.27; N 8.42 4.83 1.08; C 3.78 7.63 0.47; N 3.29 8.78 0.42; C 6.18 2.99 0.54; N 5.67 4.12 0.49; C -0.72 6.47 1.03; N -0.68 7.37 1.81; C 1.59 2.28 0.90; N 1.37 1.55 1.82; C 2.98 4.25 1.01; N 3.55 4.62 1.98; C 0.62 9.01 0.99; N 1.29 9.52 1.84; C -1.00 3.12 1.48; N -0.32 3.97 1.95; C -3.54 7.61 1.47; N -2.85 8.39 2.04"}}], "denser_layers": "The search stopped once further copies bound over 3.5 eV more weakly than a lone one on PET-MAD. ", "unevenness": "In rev-vdW-DF2 these counts lie above patches of a thinner and a denser layer: 9 (0.21 eV a cell). Either the copies gather into islands, or the denser layer rebuilds the face, or the cell or the search missed a lower arrangement.", "lower_structures": ["In rev-vdW-DF2, with 8 in the cell, a start in which one of the slab's atoms left its site ended 0.66 eV a cell lower, so that layer is at best metastable.", "In rev-vdW-DF2, with 9 in the cell, a start in which one of the slab's atoms left its site ended 0.81 eV a cell lower, so that layer is at best metastable.", "In rev-vdW-DF2, with 10 in the cell, a start in which one of the slab's atoms left its site ended 0.77 eV a cell lower, so that layer is at best metastable.", "In rev-vdW-DF2, with 12 in the cell, a start in which one of the slab's atoms left its site ended 2.47 eV a cell lower, so that layer is at best metastable."], "whether_the_methods_agree_on_further_copies": {"margin_eV": 0.05, "on_each_member's_sign": {"agree": 5, "disagree": 0}, "on_each_pair's_order": {"agree": 8, "disagree": 2}}, "doubts": ["Some of these results are doubtful; see the notes after them."], "notes_on_the_results": {"doubts": ["With 7, 10, 12 in the cell, atoms of the slab move by up to 1.7 Å, which the listed structures don't show. So those energies include a lifting of atoms or a rebuilding of the face, which wasn't searched for itself. They can lie several eV a cell above the lowest, so no further copy's energy is listed between such a row and the next."]}, "run_times": ["a search for a fragment's layers with the learned potential PET-MAD (78 atoms): 4,020 s on 16 vCPUs (AMD EPYC).", "anneals by molecular dynamics, and relaxations with a learned potential, and not DFT, 10 runs (50 to 76 atoms): 95 to 127 s each on one shared H100.", "relaxations with a learned potential, and not DFT, 10 runs (50 to 76 atoms): 1 to 7 s each on one shared H100.", "rev-vdW-DF2 relaxation of a slab in our DFT code, 43 runs (48 to 76 atoms): 36 to 357 s each on 16 vCPUs (AMD EPYC, Intel Xeon).", "rev-vdW-DF2 single point on a slab in our DFT code, with a search for lower electronic states, 12 runs (48 to 76 atoms): 25 to 834 s each on 16 vCPUs (AMD EPYC, Intel Xeon).", "r²SCAN+rVV10 single point on a slab in our DFT code, with a search for lower electronic states, 11 runs (48 to 76 atoms): 90 to 329 s each on 16 vCPUs (AMD EPYC, Intel Xeon).", "optB88-vdW single point on a slab in our DFT code, with a search for lower electronic states, 11 runs (48 to 76 atoms): 36 to 147 s each on 16 vCPUs (AMD EPYC, Intel Xeon).", "RPBE single point on a slab in our DFT code, with a search for lower electronic states, 11 runs (48 to 76 atoms): 24 to 123 s each on 16 vCPUs (AMD EPYC, Intel Xeon).", "rev-vdW-DF2 force constants of an adsorbate by finite differences in our DFT code, 10 runs (50 to 76 atoms): 140 to 777 s each on 16 vCPUs (AMD EPYC, Intel Xeon)."]}